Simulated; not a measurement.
{"formula": "SrF2", "space_group": "Fm-3m", "property": "formation and cohesive energy", "units": {"formation energy": "eV per atom", "cohesive energy": "eV per atom"}, "notes": ["The measured volume is a single paper's, mostly at room temperature, and other papers' can differ from it by 1 or 2%.", "These energies are for 0 K, without zero-point motion, and without spin–orbit coupling unless their method names it.", "The starting structure is a measured one from the Crystallography Open Database, with 3 atoms in the primitive cell.", "A method without structure_from relaxed the crystal itself. Its time sums all of its runs on this crystal, with any search of magnetic orders. A method with structure_from starts from that ground state, whose runs its time leaves out, and so does one with relaxed_again_from, which then relaxes the crystal by its own method. Runs on elements and free atoms, which many crystals share, are mostly left out too. Machines differ, so like runs' times can differ severalfold. K-points are counted before symmetry."], "calculated": {"learned potentials": [{"method": "MACE-MPA-0 (a learned potential that was trained on PBE), at its own relaxed structure and not DFT's", "program": "UPET 0.3.1; MACE 0.3.16; ASE 3.30", "values": {"formation energy": -3.925}, "vCPU_hours": 0.2, "longest_run": "The learned potentials MACE-MPA-0, PET-MAD, PET-OMat and PET-OMATPES, relaxation in each (4 atoms): 28 s on 4 vCPUs (AMD EPYC)", "time_is_shared_with": ["PET-MAD", "PET-OMATPES", "PET-OMat"]}, {"method": "PET-MAD (a learned potential that was trained on r²SCAN), at its own relaxed structure and not DFT's", "program": "UPET 0.3.1; MACE 0.3.16; ASE 3.30", "values": {"formation energy": -4.268}, "vCPU_hours": 0.2, "longest_run": "The learned potentials MACE-MPA-0, PET-MAD, PET-OMat and PET-OMATPES, relaxation in each (4 atoms): 28 s on 4 vCPUs (AMD EPYC)", "time_is_shared_with": ["PET-OMATPES", "PET-OMat", "MACE-MPA-0"]}, {"method": "PET-OMat (a learned potential that was trained on PBE), at its own relaxed structure and not DFT's", "program": "UPET 0.3.1; MACE 0.3.16; ASE 3.30", "values": {"formation energy": -3.928}, "vCPU_hours": 0.2, "longest_run": "The learned potentials MACE-MPA-0, PET-MAD, PET-OMat and PET-OMATPES, relaxation in each (4 atoms): 28 s on 4 vCPUs (AMD EPYC)", "time_is_shared_with": ["PET-MAD", "PET-OMATPES", "MACE-MPA-0"]}, {"method": "PET-OMATPES (a learned potential that was trained on r²SCAN), at its own relaxed structure and not DFT's", "program": "UPET 0.3.1; MACE 0.3.16; ASE 3.30", "values": {"formation energy": -4.245}, "vCPU_hours": 0.2, "longest_run": "The learned potentials MACE-MPA-0, PET-MAD, PET-OMat and PET-OMATPES, relaxation in each (4 atoms): 28 s on 4 vCPUs (AMD EPYC)", "time_is_shared_with": ["PET-MAD", "PET-OMat", "MACE-MPA-0"]}], "the local density approximation": [{"method": "LDA", "program": "our DFT code", "notes": ["Its PAW files were made for PBE, and in tests two programs' LDA formation energies typically differed by 0.01 eV per atom, and by 0.02 in oxides."], "values": {"formation energy": -4.199}, "vCPU_hours": 0.0067, "longest_run": "Our DFT code, LDA relaxation (3 atoms, 6×6×6 k-mesh, 4 steps): 2 s on 4 vCPUs (Intel Xeon)"}], "GGAs": [{"method": "BLYP", "program": "our DFT code", "values": {"formation energy": -4.086}, "vCPU_hours": 0.0067, "longest_run": "Our DFT code, BLYP relaxation (3 atoms, 6×6×6 k-mesh, 5 steps): 2 s on 4 vCPUs (Intel Xeon)"}, {"method": "PBE", "program": "VASP 6.6.1", "values": {"formation energy": -3.931}}, {"method": "PBE", "program": "our DFT code", "values": {"formation energy": -3.93}, "vCPU_hours": 0.017, "longest_run": "Our DFT code, PBE relaxation (3 atoms, 6×6×6 k-mesh, 5 steps): 8 s on 4 vCPUs (Intel Xeon)"}, {"method": "PBEsol", "program": "our DFT code", "values": {"formation energy": -3.955}, "vCPU_hours": 0.0067, "longest_run": "Our DFT code, PBEsol relaxation (3 atoms, 6×6×6 k-mesh, 4 steps): 2 s on 4 vCPUs (Intel Xeon)"}, {"method": "PBEsol", "program": "VASP 6.6.1", "values": {"formation energy": -3.956}}, {"method": "revPBE", "program": "our DFT code", "values": {"formation energy": -3.807}, "vCPU_hours": 0.0067, "longest_run": "Our DFT code, revPBE relaxation (3 atoms, 6×6×6 k-mesh, 5 steps): 2 s on 4 vCPUs (Intel Xeon)", "notes_on_the_results": {"notes": ["Its formation energy is from fcc Sr (space group Fm-3m, ferromagnetic in revPBE, unlike the real metal) and F₂ molecules."]}}, {"method": "RPBE", "program": "our DFT code", "notes": ["Its formation energy is from fcc Sr (space group Fm-3m, ferromagnetic in RPBE, unlike the real metal) and F₂ molecules."], "values": {"formation energy": -3.813}, "vCPU_hours": 0.0067, "longest_run": "Our DFT code, RPBE relaxation (3 atoms, 6×6×6 k-mesh, 5 steps): 2 s on 4 vCPUs (Intel Xeon)"}], "GGAs with dispersion forces": [{"method": "BEEF-vdW", "program": "VASP 6.6.1", "values": {"formation energy": -4.107}}, {"method": "optB86b-vdW", "program": "VASP 6.6.1", "values": {"formation energy": -4.104}}, {"method": "optB88-vdW", "program": "VASP 6.6.1", "values": {"formation energy": -4.192}}, {"method": "PBE+D3", "program": "our DFT code", "values": {"formation energy": -4.001}, "vCPU_hours": 0.014, "longest_run": "Our DFT code, PBE+D3 relaxation (3 atoms, 6×6×6 k-mesh, 4 steps): 4 s on 4 vCPUs (Intel Xeon)"}, {"method": "rev-vdW-DF2", "program": "VASP 6.6.1", "values": {"formation energy": -4.088}}, {"method": "revPBE+D3", "program": "our DFT code", "values": {"formation energy": -3.94}, "vCPU_hours": 0.01, "longest_run": "Our DFT code, revPBE+D3 relaxation (3 atoms, 6×6×6 k-mesh, 6 steps): 3 s on 4 vCPUs (Intel Xeon)"}, {"method": "rVV10", "program": "VASP 6.6.1", "values": {"formation energy": -4.115}}, {"method": "vdW-DF-cx", "program": "VASP 6.6.1", "values": {"formation energy": -4.033}}, {"method": "vdW-DF2", "program": "VASP 6.6.1", "values": {"formation energy": -4.288}}, {"method": "vdW-DF3-opt2", "program": "VASP 6.6.1", "values": {"formation energy": -4.119}}, {"method": "BEEF-vdW, with its ensemble's spread", "program": "VASP 6.6.1", "relaxed_again_from": "r²SCAN", "uncertainty_of_the_calculation": {"formation energy": 0.29}, "values": {"formation energy": -4.107}}], "meta-GGAs": [{"method": "LAK", "program": "VASP 6.6.1", "values": {"formation energy": -4.327}}, {"method": "MS2", "program": "VASP 6.6.1", "values": {"formation energy": -3.917}}, {"method": "OFR2", "program": "VASP 6.6.1", "notes": ["In our tests this functional took one or more elements, which it isn't run on, to energies that seem too low by over 0.1 eV per atom. A compound could do the same."], "values": {"formation energy": -3.918}}, {"method": "revTPSS", "program": "VASP 6.6.1", "notes": ["In our tests this functional took one or more elements, which it isn't run on, to energies that seem too low by over 0.1 eV per atom. A compound could do the same."], "values": {"formation energy": -3.911}}, {"method": "r²SCAN", "program": "our DFT code", "notes": ["Its formation energy is from fcc Sr (space group Fm-3m, ferromagnetic in r²SCAN, unlike the real metal; the moments lower it by about 8 meV per atom) and F₂ molecules."], "values": {"formation energy": -4.24, "cohesive energy": 5.42}, "vCPU_hours": 0.01, "longest_run": "Our DFT code, r²SCAN single point (3 atoms, 6×6×6 k-mesh, spin-polarised): 3 s on 4 vCPUs (Intel Xeon)"}, {"method": "r²SCAN", "program": "VASP 6.6.1", "notes": ["Its formation energy is from fcc Sr (space group Fm-3m, ferromagnetic in r²SCAN, unlike the real metal; the moments lower it by about 8 meV per atom) and F₂ molecules."], "values": {"formation energy": -4.252, "cohesive energy": 5.41}}, {"method": "r²SCAN", "program": "ABINIT 10.8.3", "notes": ["Its formation energy is from fcc Sr (space group Fm-3m, ferromagnetic in r²SCAN, unlike the real metal; the moments lower it by about 8 meV per atom) and F₂ molecules.", "With this program's PAW files, the formation energies of some oxides, nitrides and fluorides lay 0.04 to 0.07 eV per atom from another program's in tests."], "values": {"formation energy": -4.245}}, {"method": "r²SCAN+D3", "program": "our DFT code", "notes": ["Its formation energy is from fcc Sr (space group Fm-3m, ferromagnetic in r²SCAN+D3, unlike the real metal; the moments lower it by about 8 meV per atom) and F₂ molecules."], "values": {"formation energy": -4.28}, "vCPU_hours": 0.011, "longest_run": "Our DFT code, r²SCAN+D3 single point (3 atoms, 6×6×6 k-mesh, spin-polarised): 3 s on 4 vCPUs (Intel Xeon)"}, {"method": "r²SCAN+D4", "program": "our DFT code", "notes": ["Its formation energy is from fcc Sr (space group Fm-3m, ferromagnetic in r²SCAN+D4, unlike the real metal; the moments lower it by about 8 meV per atom) and F₂ molecules."], "values": {"formation energy": -4.267}, "vCPU_hours": 0.0089, "longest_run": "Our DFT code, r²SCAN+D4 relaxation (3 atoms, 6×6×6 k-mesh, 4 steps): 3 s on 4 vCPUs (Intel Xeon)"}, {"method": "r²SCAN+rVV10", "program": "our DFT code", "values": {"formation energy": -4.284, "cohesive energy": 5.52}, "vCPU_hours": 0.018, "longest_run": "Our DFT code, r²SCAN+rVV10 relaxation (3 atoms, 6×6×6 k-mesh, 4 steps): 6 s on 4 vCPUs (Intel Xeon)", "notes_on_the_results": {"notes": ["Its formation energy is from fcc Sr (space group Fm-3m, ferromagnetic in r²SCAN+rVV10, unlike the real metal; the moments lower it by about 8 meV per atom) and F₂ molecules."]}}, {"method": "r²SCAN-L", "program": "VASP 6.6.1", "notes": ["In our tests this functional took one or more elements, which it isn't run on, to energies that seem too low by over 0.1 eV per atom. A compound could do the same."], "values": {"formation energy": -4.071}}, {"method": "SCAN", "program": "VASP 6.6.1", "notes": ["Its formation energy is from fcc Sr (space group Fm-3m, ferromagnetic in SCAN, unlike the real metal) and F₂ molecules."], "values": {"formation energy": -4.246}}], "hybrid functionals": [{"method": "B3LYP", "program": "our DFT code", "values": {"formation energy": -4.26}, "vCPU_hours": 0.049, "longest_run": "Our DFT code, B3LYP relaxation (3 atoms, 4×4×4 k-mesh, 4 steps): 4 s on 16 vCPUs (Intel Xeon)"}, {"method": "HSE06", "program": "our DFT code", "values": {"formation energy": -4.081}, "vCPU_hours": 0.048, "longest_run": "Our DFT code, HSE06 relaxation (3 atoms, 4×4×4 k-mesh, 4 steps): 5 s on 16 vCPUs (Intel Xeon)", "notes_on_the_results": {"notes": ["Its formation energy is from fcc Sr (space group Fm-3m, ferromagnetic in the lowest state that our search found in HSE06, unlike the real metal; the moments lower it by about 5 meV per atom) and F₂ molecules."]}}, {"method": "HSE06", "program": "VASP 6.6.1", "values": {"formation energy": -4.081}}, {"method": "HSE06+D3", "program": "our DFT code", "values": {"formation energy": -4.169}, "vCPU_hours": 0.062, "longest_run": "Our DFT code, r²SCAN+rVV10 relaxation (3 atoms, 6×6×6 k-mesh, 4 steps): 6 s on 4 vCPUs (Intel Xeon)", "notes_on_the_results": {"notes": ["Its formation energy is from fcc Sr (space group Fm-3m, ferromagnetic in the lowest state that our search found in HSE06+D3, unlike the real metal; the moments lower it by about 5 meV per atom) and F₂ molecules."]}}, {"method": "HSEsol", "program": "our DFT code", "values": {"formation energy": -4.122}, "vCPU_hours": 0.049, "longest_run": "Our DFT code, HSEsol relaxation (3 atoms, 4×4×4 k-mesh, 4 steps): 5 s on 16 vCPUs (Intel Xeon)", "notes_on_the_results": {"notes": ["Its formation energy is from fcc Sr (space group Fm-3m, ferromagnetic in the lowest state that our search found in HSEsol, unlike the real metal) and F₂ molecules."]}}, {"method": "PBE0", "program": "our DFT code", "values": {"formation energy": -4.101}, "vCPU_hours": 0.044, "longest_run": "Our DFT code, PBE0 relaxation (3 atoms, 4×4×4 k-mesh, 4 steps): 4 s on 16 vCPUs (Intel Xeon)"}, {"method": "r²SCAN0", "program": "our DFT code", "values": {"formation energy": -4.319}, "vCPU_hours": 0.048, "longest_run": "Our DFT code, r²SCAN0 relaxation (3 atoms, 4×4×4 k-mesh, 4 steps): 5 s on 16 vCPUs (Intel Xeon)", "notes_on_the_results": {"notes": ["Its formation energy is from fcc Sr (space group Fm-3m, ferromagnetic in the lowest state that our search found in r²SCAN0, unlike the real metal) and F₂ molecules."]}}, {"method": "r²SCANh", "program": "our DFT code", "values": {"formation energy": -4.273}, "vCPU_hours": 0.058, "longest_run": "Our DFT code, r²SCANh relaxation (3 atoms, 4×4×4 k-mesh, 4 steps): 5 s on 16 vCPUs (Intel Xeon)", "notes_on_the_results": {"notes": ["Its formation energy is from fcc Sr (space group Fm-3m, ferromagnetic in the lowest state that our search found in r²SCANh, unlike the real metal; the moments lower it by about 15 meV per atom) and F₂ molecules."]}}], "the RPA": [{"method": "RPA", "program": "VASP 6.6.1", "structure_from": "r²SCAN", "uncertainty_of_the_calculation": {"formation energy": 0.03, "cohesive energy": 0.05}, "notes": ["The RPA's orbitals, r²SCAN's and not PBEsol's, were chosen here partly because they matched measured energies and volumes slightly better, in tests that may have included this crystal."], "values": {"formation energy": -4.19, "cohesive energy": 5.19}}], "quantum Monte Carlo and coupled clusters": [{"method": "AFQMC", "program": "Our DFT code; VASP 6.6.1", "structure_from": "r²SCAN", "uncertainty_of_the_calculation": {"cohesive energy": 0.08}, "notes": ["Our DFT code calculated the energy by auxiliary-field quantum Monte Carlo (AFQMC) for the structure that r²SCAN relaxed, in a supercell of 6 atoms at one k-point, with a basis made from PBEsol's orbitals. VASP carried it to the infinite crystal by the random-phase approximation (RPA) on Hartree–Fock orbitals."], "values": {"cohesive energy": 5.37}}, {"method": "diffusion Monte Carlo", "program": "QMCPACK 4.4.0; Quantum ESPRESSO 7.5", "structure_from": "r²SCAN", "uncertainty_of_the_calculation": {"cohesive energy": 0.09}, "values": {"cohesive energy": 5.42}}]}, "without_a_value": [{"methods": ["AM05 in VASP"], "why": "It ran, and gave no value of this that we count. Its report says: Elemental F couldn't be calculated in AM05, so there is no formation energy."}]}